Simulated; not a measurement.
{"formula": "C2H5Li2NO6S", "space_group": "Pna2_1", "property": "band gap under pressure", "method": {"name": "r²SCAN+rVV10, from cells of slightly less and more volume with the shape and atoms relaxed, at 0 K", "program": "dft", "known_error": "In our tests of r²SCAN on nine mostly stiff crystals without moments, the gap's dE/d ln V was on average 1.0 eV from the measured one and its dE/dP 7 meV per GPa, though a soft crystal's error per GPa can be many times that."}, "notes": ["Its molecules, chains or layers are only weakly bound to one another, so the modulus, and any slope per GPa, is rough.", "The remaining notes are on the crystal's structure and ground state.", "The gap in r²SCAN+rVV10 is typically 20 to 30% too narrow, by our tests."], "caution": "Some of these results are doubtful; see the notes after them.", "structure": {"cell": {"a": 16.231, "b": 4.934, "c": 7.566}, "sites": [["Li", "4a", 0.1926, 0.2234, 0], ["Li", "4a", 0.2059, 0.2243, 0.4397], ["C", "4a", 0.0519, 0.7053, 0.6987], ["C", "4a", 0.0926, 0.4315, 0.7245], ["O", "4a", 0.0771, 0.7433, 0.2413], ["O", "4a", 0.0976, 0.3379, 0.8779], ["O", "4a", 0.1186, 0.3203, 0.5859], ["O", "4a", 0.1909, 0.4238, 0.2212], ["O", "4a", 0.1935, 0.8407, 0.0544], ["O", "4a", 0.2095, 0.8473, 0.3744], ["N", "4a", 0.0113, 0.7991, 0.8624], ["H", "4a", 0.015, 0.0127, 0.3423], ["H", "4a", 0.0055, 0.6923, 0.5947], ["H", "4a", 0.0354, 0.3291, 0.4013], ["H", "4a", 0.0521, 0.8076, 0.9657], ["H", "4a", 0.0983, 0.8545, 0.6604], ["S", "4a", 0.1669, 0.7144, 0.2241]], "relaxed_in": "r²SCAN+rVV10", "starting_structure": "a measured one from the Crystallography Open Database"}, "values": {"gap_slope_with_pressure_meV_per_GPa": -3.4, "gap_slope_with_log_volume_eV": 0.12, "least_direct_gap_slope_with_log_volume_eV": 0.0, "hydrostatic_bulk_modulus_GPa": 36.4}, "ground_state": {"method": "r²SCAN+rVV10", "program": "dft", "energy_above_hull_meV_per_atom": 57, "band_gap_eV": 5.93, "magnetic_order": "none"}, "notes_on_the_results": {"notes": ["With 2% less and more volume (steps of 0.02 in ln V), and the shape and atoms relaxed, the pressure changes by +0.78 and −0.68 GPa, which is a bulk modulus of 36.4 GPa. Each 1% of volume changes a by 0.40%, b by 0.26% and c by 0.34%.", "The r²SCAN+rVV10 gap changes by −3 meV when squeezed and by +2 meV when stretched, so dE/d ln V is 0.12 eV and dE/dP is −3.4 meV per GPa.", "The least direct gap changes by 0 meV when squeezed and by 0 meV when stretched, so its dE/d ln V is 0.00 eV and its dE/dP is 0.0 meV per GPa.", "A slope of under 1 eV in the volume is within the method's error, so even its sign is unsure."]}, "run_times": {"this_property": ["r²SCAN+rVV10 relaxation in a fixed cell, 8 runs (68 atoms, 64 k-points): from 31 s (1 step) to 2.6 min (6 steps) on 16 vCPUs, summing to 14 min.", "r²SCAN+rVV10 single point with band energies, 3 runs (68 atoms): from 15 s (16 k-points, bands at 29 k-points) to 31 s (18 k-points, bands at 42 k-points) on 16 vCPUs (AMD EPYC), summing to 73 s.", "Together these used 4.0 vCPU-hours."]}}